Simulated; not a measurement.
{"formula": "Sc3Zr3PdTe2", "space_group": "P-62m", "property": "orbital make-up of the electronic states", "method": {"name": "r²SCAN, with Löwdin's projections of the states", "program": "our DFT code", "known_error": "In our tests on 61 crystals, our DFT code and VASP agreed within 0.05 eV on a centre and 1 point on a share nine times in ten, but another choice of orbitals often changes a share by 10 to 60% of itself, and typically moves a centre by 0.1 eV, or by 0.3 for an early metal's d and 0.7 for a metal's p."}, "notes": ["Our DFT code projects the states on free atoms' orbitals, made orthogonal by Löwdin's method, and our own script averages over energy, so counts and shares are approximate.", "A shell's centre is the mean energy of the middle 80% of its filled states, over all its element's atoms, and its marks are the means around their 10% and 90% points. Its count includes its share of the bonds, so a formally empty shell has one too.", "Energies are from the Fermi level, and states are counted down to −12 eV, or −17 for Sc 3d, Zr 4d, Te 5s and Te 5p. A shell may have gaps between its marks, so its centre is a mean and needn't be a level. Weight in a distant band can pull a mark far out, and the centre too.", "Densities of states are of both spins, and are converged to about 5%, except beside narrow peaks and in dips. Those at the Fermi level are averaged over about 0.1 eV, so beside a steep edge they take in its tail.", "The rest of the states lies in shells that aren't named, such as most elements' outer s, or in no orbital, as between the atoms. Most metals' empty p shells aren't projected on, so their neighbours' counts and shares take in part of that weight.", "The d shell of Sc is wide enough to take in part of the neighbours' states, so its weight in the filled states and at the Fermi level can be too high.", "These states are calculated without spin–orbit coupling, which would split Te 5p."], "structure": {"cell": {"a": 7.858, "c": 3.738}, "sites": [["Sc", "3f", 0.4008, 0, 0], ["Zr", "3g", 0.7519, 0, 0.5], ["Pd", "1a", 0, 0, 0], ["Te", "2d", "1/3", "2/3", 0.5]], "relaxed_in": "r²SCAN", "starting_structure": "a calculated one from the Open Quantum Materials Database"}, "values": {"filled_shells": {"Sc 3d": {"electrons_per_atom": 2.0, "centre_eV": -1.51, "lower_mark_eV": -5.3, "upper_mark_eV": -0.2}, "Zr 4d": {"electrons_per_atom": 3.2, "centre_eV": -1.71, "lower_mark_eV": -4.8, "upper_mark_eV": -0.3}, "Pd 4d": {"electrons_per_atom": 9.0, "centre_eV": -4.3, "lower_mark_eV": -4.9, "upper_mark_eV": -3.7}, "Te 5s": {"electrons_per_atom": 1.6, "centre_eV": -12.81, "lower_mark_eV": -13.2, "upper_mark_eV": -11.1}, "Te 5p": {"electrons_per_atom": 4.4, "centre_eV": -4.69, "lower_mark_eV": -5.9, "upper_mark_eV": -2.6}}, "states_at_the_fermi_level_per_eV_per_atom": 0.7, "mean_states_per_eV_per_atom_in_ranges_from_the_fermi_level": {"−1.5 to 0 eV": 0.92, "−0.3 to 0 eV": 0.72, "0 to 0.3 eV": 0.79, "0 to 1.5 eV": 0.87}, "shares_at_the_fermi_level_percent": {"Zr 4d": 47, "Sc 3d": 38, "Pd 4d": 2, "Te 5p": 2, "the rest": 11}, "states_at_the_fermi_level_per_eV_per_atom_of_its_element": {"Sc 3d": 0.79, "Zr 4d": 0.99, "Pd 4d": 0.15, "Te 5s": 0.004, "Te 5p": 0.068}}, "ground_state": {"method": "r²SCAN", "program": "our DFT code", "energy_above_hull_meV_per_atom": 61, "magnetic_order": "none"}, "notes_on_the_results": {"notes": ["Within 1.5 eV of the Fermi level the density of states, per eV and atom and averaged over about 0.1 eV, is highest (1.38) at −0.55 eV. It stays above half of that from −1.28 to +0.97 eV. Within 1.5 eV of the Fermi level it is lowest (0.55) at +1.10 eV."]}, "run_times": {"this_property": ["Our DFT code, r²SCAN single point with density of states (9 atoms, 250 k-points, 1,800-point k-mesh for the density of states): 16 s on 16 vCPUs (AMD EPYC)."]}}